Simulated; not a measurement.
{"formula": "MgHfF6", "space_group": "R-3", "property": "Seebeck coefficient against doping and temperature", "of": {"carriers": "electrons"}, "method": {"name": "Boltzmann equation at a constant relaxation time, on HSE06's bands with spin–orbit coupling", "program": "The DFT code and BoltzTraP2 26.3.1", "known_error": "In our only tests with gaps over 1 eV in r²SCAN, on three oxides and TiCoSb, whose gaps reach 2.2 eV, it fell short of all 14 measured coefficients, typically by a third. Our tests had bands that were fitted to HSE06's levels at fewer k-points."}, "notes": ["Each mass is that of one parabolic band with as many electrons and the same conductivity or Seebeck coefficient.", "The values without an axis are for grains of all orientations side by side.", "While one sign of carrier conducts, the coefficient depends on how the relaxation time changes with energy, and not on its length. The second set of values has scattering in proportion to the density of states, which in doped crystals missed measurements by more, nearly always falling short, and sometimes had the wrong sign.", "Doping only moves the Fermi level in the static crystal's bands, which is crude at 10²¹ per cm³. Phonon drag and polarons are left out, and whether the crystal can be so doped or so heated isn't calculated.", "The remaining notes are on the crystal's structure and ground state.", "The gap of a halide in r²SCAN is typically 25 to 35% too narrow, by our tests."], "caution": "Some of these results are doubtful; see the notes after them.", "values": {"net_doping_per_cm3": [1e+18, 1e+19, 1e+20, 1e+21], "seebeck_coefficient_microvolt_per_K": {"300 K": [-433, -239, -86, -60], "600 K": [-664, -467, -281, -152], "900 K": [-806, -608, -413, -239]}, "seebeck_coefficient_with_scattering_by_density_of_states_microvolt_per_K": {"300 K": [-396, -205, null, 63], "600 K": [-598, -400, -211, -57], "900 K": [-724, -526, -330, -152]}, "seebeck_coefficient_by_axis_microvolt_per_K": {"a": {"300 K": [-434, -240, -83, -52], "600 K": [-660, -463, -277, -147], "900 K": [-803, -605, -409, -236]}, "c": {"300 K": [-430, -237, -92, -75], "600 K": [-671, -474, -289, -163], "900 K": [-813, -615, -419, -244]}}, "conductivity_over_relaxation_time_1e18_per_ohm_m_s": {"300 K": [0.044, 0.43, 2.9, 5.6], "600 K": [0.0073, 0.072, 0.64, 3.4], "900 K": [0.0026, 0.026, 0.25, 2.0]}, "conductivity_over_relaxation_time_by_axis_1e18_per_ohm_m_s": {"a": {"300 K": [0.044, 0.44, 2.9, 5.4], "600 K": [0.0074, 0.073, 0.64, 3.3], "900 K": [0.0026, 0.026, 0.25, 2.0]}, "c": {"300 K": [0.043, 0.42, 2.8, 5.9], "600 K": [0.0073, 0.072, 0.64, 3.5], "900 K": [0.0027, 0.027, 0.26, 2.1]}}, "fermi_level_above_the_conduction_band_bottom_eV": {"300 K": [-0.06, 0.0, 0.09, 0.17], "600 K": [-0.27, -0.15, -0.04, 0.09], "900 K": [-0.54, -0.36, -0.18, 0.0]}, "conductivity_mass_in_electron_masses": {"300 K": [0.64, 0.65, 0.98, 5.1], "600 K": [3.8, 3.9, 4.4, 8.3], "900 K": [11, 11, 11, 14]}, "seebeck_mass_in_electron_masses": {"300 K": [0.62, 0.62, 0.65, null], "600 K": [1.9, 1.9, 2.0, 3.1], "900 K": [3.8, 3.8, 3.8, 4.4]}, "highest_power_factor_over_relaxation_time_1e10_W_per_m_K2_s": {"300 K": 2.9, "600 K": 7.9, "900 K": 12}, "doping_at_that_power_factor_per_cm3": {"300 K": 3e+19, "600 K": 1e+21, "900 K": 1e+21}, "seebeck_coefficient_at_that_power_factor_microvolt_per_K": {"300 K": -162, "600 K": -152, "900 K": -239}, "gap_of_these_bands_eV": 9.9}, "structure": {"cell": {"a": 5.497, "c": 13.787}, "sites": [["Mg", "3a", 0, 0, 0], ["Hf", "3b", 0, 0, 0.5], ["F", "18f", 0.0021, 0.4387, 0.7496]], "relaxed_in": "r²SCAN", "starting_structure": "a guess, made by putting other elements into another crystal's structure, and relaxing or resizing it with learned potentials"}, "ground_state": {"method": "r²SCAN", "program": "dft", "energy_above_hull_meV_per_atom": 0, "magnetic_order": "none"}, "notes_on_the_results": {"notes": ["HSE06's levels were calculated at every k-point. A rough fit to them, from r²SCAN's bands, served only to choose the first of those k-points.", "The bands have a gap of 9.90 eV, against a gap of 8.47 eV in r²SCAN with spin–orbit coupling.", "Within 0.3 eV of their bottom, the conduction bands have minima at Γ (one valley) and at Γ (one valley, shared by 2 bands, 0.21 eV higher).", "The sums count the calculated bands' states within 1.2 eV of the band edges, with BoltzTraP2's limit on the Fermi function's argument (fd._FD_XMAX) set to 60. For the second set, our script finds the mean squared velocity at each energy in bins of 0.005 meV, on up to eight randomly shifted k-meshes.", "BoltzTraP2 interpolated the bands from 96 k-points that symmetry leaves distinct, and misses further points near the edges by about 3 meV. As a check, the sums were repeated with those further points in the interpolation, with other random shifts. That changes the given tables of Seebeck coefficients and conductivities by 9% or less, with a coefficient's size taken as at least 86 μV/K and at most 500. Any that it changes by over 10%, or doesn't give, is null, as is an axis's coefficient wherever its conductivity is. So is any mass or power factor that rests on one, or itself changes by over 10%, or whose best doping isn't settled.", "The highest power factor is sought among the dopings of 10¹⁷ to 10²¹ per cm³ that give the coefficient the carriers' own sign, and leave the Fermi level within 0.5 eV of the gap. At 600 and 900 K it is still rising at one of those limits."]}, "run_times": {"this_property": ["r²SCAN+SOC single point with band energies, 3 runs (8 atoms, 98 k-points): from 8 s (bands at 76 k-points) to 9 s (bands at 56 k-points) on 16 vCPUs (AMD EPYC), summing to 26 s.", "r²SCAN+SOC single point with band energies, 3 runs (8 atoms, 98 k-points): from 16 s (bands at 3 k-points) to 19 s (bands at 10 k-points) on 4 vCPUs (Intel Xeon), summing to 52 s.", "Gaussian-process model of a hybrid's correction to the bands, 5 runs: 1 to 3 s each on 4 vCPUs, summing to 9 s.", "HSE06+SOC single point with band energies, 4 runs (8 atoms, 50 k-points, light settings): from 40 s (bands at 16 k-points) to 57 s (bands at 20 k-points) on 16 vCPUs (AMD EPYC), summing to 3.1 min.", "HSE06+SOC single point with band energies, 3 runs (8 atoms, 50 k-points, light settings): from 41 s (bands at 9 k-points) to 6.2 min (bands at 182 k-points) on 16 vCPUs (Intel Xeon), summing to 8.6 min.", "BoltzTraP2, band interpolation and Boltzmann transport, 2 runs (8 atoms, 13 bands): 33 s (96 irreducible k-points) and 42 s (120 irreducible k-points) on 4 vCPUs (AMD EPYC).", "BoltzTraP2, band interpolation and search for valleys (8 atoms, 13 bands, 96 irreducible k-points): 3 s on 4 vCPUs (AMD EPYC).", "Together these used 3.4 vCPU-hours."]}}